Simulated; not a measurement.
{"series": "Core levels of the products of the adsorption of the methylaluminium chlorides on bare β-Si₃N₄(10-10)", "what_changes": "the number of Cl", "about": "These values are gathered from the members' own records, and the series may have further members that aren't given here. A pair of members is compared in the methods that have both. The methods disagree on it if two put it in opposite orders, each by more than any stated margin, and it's otherwise too close to tell if one is within that margin. Signs are counted likewise. A percentage is null where the mean size is within the margin. Agreement between methods doesn't show that they're right.", "quantities": [{"quantity": "Al 2p3/2 binding energy from the clean face's vacuum level, in eV", "methods_and_checks": ["Plane-wave PAW DFT in VASP 6.6.1, as the difference of total energies with and without a core hole, corrected on a surface for the hole's periodic images. Each functional takes the same structure, which r²SCAN+rVV10 in our DFT code relaxed, mostly from a learned potential's proposal. Each element's binding energies are tied to one measured line, so the functionals' agreement on their size shows little, and it's their changes between members that test them. The runs have a frozen core, and on our test molecules r²SCAN's 2p shifts of Al, Si, P and S were on average 6 to 7% larger than all-electron PySCF's, by up to 0.6 eV, and some metals' were off by as large a share or more. A small shift whose initial- and final-state parts nearly cancel can be off by a larger one. A member with unlike atoms of an element gives the sort that its note names. Unless the quantity names an element, that atom can be of another element from one member to the next, as the one that binds comes first. Outside metals each face has its own zero, its vacuum level, so a change of binding energy between faces includes that of their potentials, and spectra wouldn't show it as it stands. Members can differ in their site and coverage, and their own records have the known errors."], "members": [{"member": "AlMe3", "note": "2p3/2 of Al in CH3Al, bonded to C, and to 3 N of the surface; its sort is unchecked against measurements", "r²SCAN": 79.61, "HSE06": 79.57, "PBEsol": 79.49}, {"member": "AlMe2Cl", "note": "2p3/2 of Al in CH3Al, bonded to C, and to 3 N of the surface; its sort is unchecked against measurements", "r²SCAN": 79.59, "HSE06": 79.56, "PBEsol": 79.48}, {"member": "AlCl3", "note": "2p3/2 of Al in AlCl, bonded to Cl, and to 3 N of the surface; its sort is unchecked against measurements", "r²SCAN": 80.25, "HSE06": 80.23, "PBEsol": 80.06}], "agreement": {"margin": 0.1, "all methods": {"on_each_member's_sign": {"agree": 3, "disagree": 0}, "on_each_pair's_order": {"agree": 2, "disagree": 0, "too_close_to_tell": 1}}, "HSE06 against r²SCAN": {"on_each_member's_sign": {"agree": 3, "disagree": 0}, "on_each_pair's_order": {"agree": 2, "disagree": 0, "too_close_to_tell": 1}, "mean_difference": -0.03, "mean_absolute_difference_as_percent_of_the_mean_size": 0.0, "mean_absolute_difference_in_changes_between_members_as_percent_of_their_mean_size": 3.0}, "PBEsol against r²SCAN": {"on_each_member's_sign": {"agree": 3, "disagree": 0}, "on_each_pair's_order": {"agree": 2, "disagree": 0, "too_close_to_tell": 1}, "mean_difference": -0.14, "mean_absolute_difference_as_percent_of_the_mean_size": 0.2, "mean_absolute_difference_in_changes_between_members_as_percent_of_their_mean_size": 12.1}}}, {"quantity": "shift of the named atom's line from the free molecule's, in eV", "methods_and_checks": ["Plane-wave PAW DFT in VASP 6.6.1, as the difference of total energies with and without a core hole, corrected on a surface for the hole's periodic images. Each functional takes the same structure, which r²SCAN+rVV10 in our DFT code relaxed, mostly from a learned potential's proposal. Each element's binding energies are tied to one measured line, so the functionals' agreement on their size shows little, and it's their changes between members that test them. The runs have a frozen core, and on our test molecules r²SCAN's 2p shifts of Al, Si, P and S were on average 6 to 7% larger than all-electron PySCF's, by up to 0.6 eV, and some metals' were off by as large a share or more. A small shift whose initial- and final-state parts nearly cancel can be off by a larger one. A member with unlike atoms of an element gives the sort that its note names. Unless the quantity names an element, that atom can be of another element from one member to the next, as the one that binds comes first. Outside metals each face has its own zero, its vacuum level, so a change of binding energy between faces includes that of their potentials, and spectra wouldn't show it as it stands. Members can differ in their site and coverage, and their own records have the known errors."], "members": [{"member": "AlMe3", "note": "2p3/2 of Al in CH3Al, bonded to C, and to 3 N of the surface; counted from free AlMe3's Al bonded to 3 C; its sort is unchecked against measurements", "r²SCAN": 0.27, "HSE06": 0.27, "PBEsol": 0.17}, {"member": "AlMe2Cl", "note": "2p3/2 of Al in CH3Al, bonded to C, and to 3 N of the surface; counted from free AlMe2Cl's Al bonded to 2 C and Cl; its sort is unchecked against measurements", "r²SCAN": -0.86, "HSE06": -0.88, "PBEsol": -0.89}, {"member": "AlCl3", "note": "2p3/2 of Al in AlCl, bonded to Cl, and to 3 N of the surface; counted from free AlCl3's Al bonded to 3 Cl; its sort is unchecked against measurements", "r²SCAN": -2.39, "HSE06": -2.41, "PBEsol": -2.34}], "agreement": {"margin": 0.1, "all methods": {"on_each_member's_sign": {"agree": 3, "disagree": 0}, "on_each_pair's_order": {"agree": 3, "disagree": 0}}, "HSE06 against r²SCAN": {"on_each_member's_sign": {"agree": 3, "disagree": 0}, "on_each_pair's_order": {"agree": 3, "disagree": 0}, "mean_difference": -0.0133, "mean_absolute_difference_as_percent_of_the_mean_size": 1.1, "mean_absolute_difference_in_changes_between_members_as_percent_of_their_mean_size": 0.8}, "PBEsol against r²SCAN": {"on_each_member's_sign": {"agree": 3, "disagree": 0}, "on_each_pair's_order": {"agree": 3, "disagree": 0}, "mean_difference": -0.0267, "mean_absolute_difference_as_percent_of_the_mean_size": 5.1, "mean_absolute_difference_in_changes_between_members_as_percent_of_their_mean_size": 5.6}}}, {"quantity": "C 1s binding energy from the clean face's vacuum level, in eV", "methods_and_checks": ["Plane-wave PAW DFT in VASP 6.6.1, as the difference of total energies with and without a core hole, corrected on a surface for the hole's periodic images. Each functional takes the same structure, which r²SCAN+rVV10 in our DFT code relaxed, mostly from a learned potential's proposal. Each element's binding energies are tied to one measured line, so the functionals' agreement on their size shows little, and it's their changes between members that test them. The runs have a frozen core, and on our test molecules r²SCAN's 2p shifts of Al, Si, P and S were on average 6 to 7% larger than all-electron PySCF's, by up to 0.6 eV, and some metals' were off by as large a share or more. A small shift whose initial- and final-state parts nearly cancel can be off by a larger one. A member with unlike atoms of an element gives the sort that its note names. Unless the quantity names an element, that atom can be of another element from one member to the next, as the one that binds comes first. Outside metals each face has its own zero, its vacuum level, so a change of binding energy between faces includes that of their potentials, and spectra wouldn't show it as it stands. Members can differ in their site and coverage, and their own records have the known errors."], "members": [{"member": "AlMe3", "note": "1s of C in CH3, bonded to 3 H, and to Si of the surface; its sort is unchecked against measurements", "r²SCAN": 290.11, "HSE06": 290.16, "PBEsol": 290.17}, {"member": "AlMe2Cl", "note": "1s of C in CH3, bonded to 3 H, and to Si of the surface; its sort is unchecked against measurements", "r²SCAN": 290.04, "HSE06": 290.08, "PBEsol": 290.1}], "agreement": {"margin": 0.1, "all methods": {"on_each_member's_sign": {"agree": 2, "disagree": 0}, "on_each_pair's_order": {"agree": 0, "disagree": 0, "too_close_to_tell": 1}}, "HSE06 against r²SCAN": {"on_each_member's_sign": {"agree": 2, "disagree": 0}, "on_each_pair's_order": {"agree": 0, "disagree": 0, "too_close_to_tell": 1}, "mean_difference": 0.045, "mean_absolute_difference_as_percent_of_the_mean_size": 0.0, "mean_absolute_difference_in_changes_between_members_as_percent_of_their_mean_size": null}, "PBEsol against r²SCAN": {"on_each_member's_sign": {"agree": 2, "disagree": 0}, "on_each_pair's_order": {"agree": 0, "disagree": 0, "too_close_to_tell": 1}, "mean_difference": 0.06, "mean_absolute_difference_as_percent_of_the_mean_size": 0.0, "mean_absolute_difference_in_changes_between_members_as_percent_of_their_mean_size": null}}}, {"quantity": "shift from the substrate's own line, of a surface atom that the species has changed, in eV", "methods_and_checks": ["Plane-wave PAW DFT in VASP 6.6.1, as the difference of total energies with and without a core hole, corrected on a surface for the hole's periodic images. Each functional takes the same structure, which r²SCAN+rVV10 in our DFT code relaxed, mostly from a learned potential's proposal. Each element's binding energies are tied to one measured line, so the functionals' agreement on their size shows little, and it's their changes between members that test them. The runs have a frozen core, and on our test molecules r²SCAN's 2p shifts of Al, Si, P and S were on average 6 to 7% larger than all-electron PySCF's, by up to 0.6 eV, and some metals' were off by as large a share or more. A small shift whose initial- and final-state parts nearly cancel can be off by a larger one. A member with unlike atoms of an element gives the sort that its note names. Unless the quantity names an element, that atom can be of another element from one member to the next, as the one that binds comes first. Outside metals each face has its own zero, its vacuum level, so a change of binding energy between faces includes that of their potentials, and spectra wouldn't show it as it stands. Members can differ in their site and coverage, and their own records have the known errors."], "members": [{"member": "AlMe3", "note": "1s of surface N bonded to 2 Si, and to Al of the species; its sort is unchecked against measurements", "r²SCAN": -0.97, "HSE06": -0.99, "PBEsol": -0.94}, {"member": "AlMe2Cl", "note": "1s of surface N bonded to 2 Si, and to Al of the species; its sort is unchecked against measurements", "r²SCAN": -0.95, "HSE06": -0.97, "PBEsol": -0.93}, {"member": "AlCl3", "note": "1s of surface N bonded to 2 Si, and to Al of the species; its sort is unchecked against measurements", "r²SCAN": -0.89, "HSE06": -0.88, "PBEsol": -0.86}], "agreement": {"margin": 0.1, "all methods": {"on_each_member's_sign": {"agree": 3, "disagree": 0}, "on_each_pair's_order": {"agree": 0, "disagree": 0, "too_close_to_tell": 3}}, "HSE06 against r²SCAN": {"on_each_member's_sign": {"agree": 3, "disagree": 0}, "on_each_pair's_order": {"agree": 0, "disagree": 0, "too_close_to_tell": 3}, "mean_difference": -0.01, "mean_absolute_difference_as_percent_of_the_mean_size": 1.8, "mean_absolute_difference_in_changes_between_members_as_percent_of_their_mean_size": null}, "PBEsol against r²SCAN": {"on_each_member's_sign": {"agree": 3, "disagree": 0}, "on_each_pair's_order": {"agree": 0, "disagree": 0, "too_close_to_tell": 3}, "mean_difference": 0.0267, "mean_absolute_difference_as_percent_of_the_mean_size": 2.8, "mean_absolute_difference_in_changes_between_members_as_percent_of_their_mean_size": null}}}, {"quantity": "Cl 2p3/2 binding energy from the clean face's vacuum level, in eV", "methods_and_checks": ["Plane-wave PAW DFT in VASP 6.6.1, as the difference of total energies with and without a core hole, corrected on a surface for the hole's periodic images. Each functional takes the same structure, which r²SCAN+rVV10 in our DFT code relaxed, mostly from a learned potential's proposal. Each element's binding energies are tied to one measured line, so the functionals' agreement on their size shows little, and it's their changes between members that test them. The runs have a frozen core, and on our test molecules r²SCAN's 2p shifts of Al, Si, P and S were on average 6 to 7% larger than all-electron PySCF's, by up to 0.6 eV, and some metals' were off by as large a share or more. A small shift whose initial- and final-state parts nearly cancel can be off by a larger one. A member with unlike atoms of an element gives the sort that its note names. Unless the quantity names an element, that atom can be of another element from one member to the next, as the one that binds comes first. Outside metals each face has its own zero, its vacuum level, so a change of binding energy between faces includes that of their potentials, and spectra wouldn't show it as it stands. Members can differ in their site and coverage, and their own records have the known errors."], "members": [{"member": "AlMe2Cl", "note": "2p3/2 of Cl, bonded to Si of the surface; its sort is unchecked against measurements", "r²SCAN": 205.66, "HSE06": 205.67, "PBEsol": 205.63}, {"member": "AlCl3", "note": "2p3/2 of Cl, bonded to Si of the surface; its sort is unchecked against measurements", "r²SCAN": 205.47, "HSE06": 205.47, "PBEsol": 205.46}], "agreement": {"margin": 0.1, "all methods": {"on_each_member's_sign": {"agree": 2, "disagree": 0}, "on_each_pair's_order": {"agree": 1, "disagree": 0}}, "HSE06 against r²SCAN": {"on_each_member's_sign": {"agree": 2, "disagree": 0}, "on_each_pair's_order": {"agree": 1, "disagree": 0}, "mean_difference": 0.005, "mean_absolute_difference_as_percent_of_the_mean_size": 0.0, "mean_absolute_difference_in_changes_between_members_as_percent_of_their_mean_size": 5.3}, "PBEsol against r²SCAN": {"on_each_member's_sign": {"agree": 2, "disagree": 0}, "on_each_pair's_order": {"agree": 1, "disagree": 0}, "mean_difference": -0.02, "mean_absolute_difference_as_percent_of_the_mean_size": 0.0, "mean_absolute_difference_in_changes_between_members_as_percent_of_their_mean_size": 10.5}}}]}